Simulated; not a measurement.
{"formula": "Zn2OSe", "space_group": "I-42d", "property": "Seebeck coefficient against doping and temperature", "of": {"carriers": "holes"}, "method": {"name": "Boltzmann equation at a constant relaxation time, on HSE06's bands with spin–orbit coupling, as our own script fitted them to its levels and r²SCAN's", "program": "The DFT code and BoltzTraP2 26.3.1", "known_error": "In our only tests with gaps over 1 eV in r²SCAN, on three oxides and TiCoSb, whose gaps reach 2.2 eV, it fell short of all 14 measured coefficients, typically by a third."}, "notes": ["BoltzTraP2 interpolated the bands from 155 k-points that symmetry leaves distinct, and misses further points near the edges by about 1 meV.", "Each mass is that of one parabolic band with as many holes and the same conductivity or Seebeck coefficient.", "The values without an axis are for grains of all orientations side by side.", "While one sign of carrier conducts, the coefficient depends on how the relaxation time changes with energy, and not on its length. The second set of values has scattering in proportion to the density of states, which in doped crystals missed measurements by more, nearly always falling short, and sometimes had the wrong sign.", "Doping only moves the Fermi level in the static crystal's bands, which is crude at 10²¹ per cm³. Phonon drag and polarons are left out, and whether the crystal can be so doped or so heated isn't calculated.", "The remaining notes are on the crystal's structure and ground state.", "The gap of an oxide of Zn, Cd, In or tetravalent Sn in r²SCAN is often half the real one."], "caution": "Some of these results are doubtful; see the notes after them.", "values": {"net_doping_per_cm3": [1e+18, 1e+19, 1e+20, 1e+21], "seebeck_coefficient_microvolt_per_K": {"300 K": [698, 500, 303, 120], "600 K": [771, 573, 375, 182], "900 K": [810, 611, 413, 217]}, "seebeck_coefficient_with_scattering_by_density_of_states_microvolt_per_K": {"300 K": [655, 457, 265, 102], "600 K": [741, 543, 346, 157], "900 K": [781, 587, 389, 195]}, "seebeck_coefficient_by_axis_microvolt_per_K": {"a": {"300 K": [720, 522, 327, 143], "600 K": [795, 597, 399, 202], "900 K": [828, 630, 432, 233]}, "c": {"300 K": [688, 490, 293, 108], "600 K": [757, 559, 361, 168], "900 K": [796, 598, 400, 204]}}, "conductivity_over_relaxation_time_1e18_per_ohm_m_s": {"300 K": [0.013, 0.13, 1.3, 12], "600 K": [0.012, 0.12, 1.2, 11], "900 K": [0.011, 0.11, 1.1, 10]}, "conductivity_over_relaxation_time_by_axis_1e18_per_ohm_m_s": {"a": {"300 K": [0.0059, 0.059, 0.59, 6.4], "600 K": [0.0065, 0.065, 0.65, 6.7], "900 K": [0.0066, 0.066, 0.66, 6.6]}, "c": {"300 K": [0.027, 0.27, 2.7, 23], "600 K": [0.022, 0.22, 2.2, 20], "900 K": [0.019, 0.19, 1.9, 18]}}, "fermi_level_below_the_valence_band_top_eV": {"300 K": [-0.15, -0.09, -0.02, 0.06], "600 K": [-0.35, -0.23, -0.11, 0.03], "900 K": [-0.56, -0.39, -0.2, -0.01]}, "conductivity_mass_in_electron_masses": {"300 K": [2.2, 2.2, 2.2, 2.3], "600 K": [2.4, 2.4, 2.4, 2.5], "900 K": [2.6, 2.6, 2.7, 2.7]}, "seebeck_mass_in_electron_masses": {"300 K": [4.9, 4.9, 4.9, 4.5], "600 K": [4.3, 4.3, 4.3, 4.1], "900 K": [3.9, 3.9, 3.8, 3.7]}, "highest_power_factor_over_relaxation_time_1e10_W_per_m_K2_s": {"300 K": 18, "600 K": 37, "900 K": 48}, "doping_at_that_power_factor_per_cm3": {"300 K": 6e+20, "600 K": 1e+21, "900 K": 1e+21}, "seebeck_coefficient_at_that_power_factor_microvolt_per_K": {"300 K": 160, "600 K": 182, "900 K": 217}, "gap_of_these_bands_eV": 1.8}, "structure": {"cell": {"a": 5.092, "c": 10.129}, "sites": [["Zn", "8d", 0.176, 0.25, 0.125], ["O", "4a", 0, 0, 0], ["Se", "4b", 0, 0, 0.5]], "relaxed_in": "r²SCAN", "starting_structure": "a calculated one from the Alexandria database"}, "ground_state": {"method": "r²SCAN", "program": "dft", "energy_above_hull_meV_per_atom": 102, "magnetic_order": "none"}, "notes_on_the_results": {"notes": ["The bands are r²SCAN's, corrected by a fit to HSE06's own levels at 47 k-points. Near the edges the fit misses a point that is left out of it by about 2 meV, on average.", "The bands have a gap of 1.80 eV, against a gap of 1.13 eV in r²SCAN with spin–orbit coupling.", "Within 0.3 eV of their top, the valence bands have maxima at a point near k = (0.17, 0, 0) (4 valleys, in one spin–orbit branch), at Γ (one valley, in one spin–orbit branch, 0.02 eV lower) and at the zone-boundary point k = (0.5, 0.5, 0) (2 valleys, 0.29 eV lower). Here k is in the reciprocal axes of the conventional cell. Valleys with a barrier of under 15 meV between them count as one. Where the coupling parts the spins, a valley that is named for a point may lie beside it.", "The highest power factor is sought among the dopings of 10¹⁷ to 10²¹ per cm³ that give the coefficient the carriers' own sign, and leave the Fermi level within 0.5 eV of the gap. At 600 and 900 K it is still rising at one of those limits."]}, "run_times": {"this_property": ["r²SCAN+SOC single point with band energies, 3 runs (8 atoms, 75 k-points): from 10 s (bands at 30 k-points) to 18 s (bands at 91 k-points) on 16 vCPUs (AMD EPYC), summing to 40 s.", "r²SCAN+SOC single point with band energies, 3 runs (8 atoms, 75 k-points): from 14 s (bands at 8 k-points) to 20 s (bands at 17 k-points) on 4 vCPUs (AMD EPYC), summing to 49 s.", "Gaussian-process model of a hybrid's correction to the bands, 3 runs: 1 s each on 4 vCPUs (AMD EPYC), summing to 3 s.", "HSE06+SOC single point with band energies, 2 runs (8 atoms, 32 k-points, light settings): 56 s (bands at 17 k-points) and 66 s (bands at 22 k-points) on 16 vCPUs (AMD EPYC).", "BoltzTraP2, band interpolation and Boltzmann transport (8 atoms, 8 bands, 155 irreducible k-points): 11 s on 4 vCPUs (AMD EPYC).", "BoltzTraP2, band interpolation and search for valleys (8 atoms, 8 bands, 155 irreducible k-points): 11 s on 4 vCPUs (AMD EPYC).", "Together these used 48 vCPU-minutes."]}}